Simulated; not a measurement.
{"formula": "Rb3Ca2PbBr9", "space_group": "P-3m1", "property": "relaxed structure and formation energy", "method": {"name": "r²SCAN+rVV10", "program": "dft"}, "notes": ["A learned potential took the relaxation's first steps, and DFT finished it. No distortion of lower symmetry was looked for, except any that an order of spins or orbitals brings, so the crystal may be unstable against one.", "The values with spin–orbit coupling rest on a further run, with no atom moved. All the others leave it out. In our tests on four compounds of Pb, formation energies lay 0.12 eV per atom below measured enthalpies on average without the coupling, and 0.03 below with it.", "The hull is built from a list of measured and predicted phases of these elements, in the same method. Most of those were relaxed by a learned potential and then loosely by DFT, which in a few left the potential's cell as it was.", "Without spin–orbit coupling, which lowers free atoms of Tl, Pb, Bi and Po, the cohesive energy is too high.", "A label such as Rb1 counts that element's sites, in the structure's order.", "The formation energy is relative to bcc Rb, fcc Ca, fcc Pb and solid Br₂.", "Our list of phases has no other structure of this formula, so none was compared.", "Without spin–orbit coupling, the gap in r²SCAN+rVV10 of a halide of Tl or Pb is typically about 10% too narrow.", "With spin–orbit coupling a gap in r²SCAN+rVV10 is usually too narrow, so it needn't be nearer the real one than the gap without."], "structure": {"cell": {"a": 8.078, "c": 9.913}, "sites": [["Rb", "1a", 0, 0, 0], ["Rb", "2d", "1/3", "2/3", 0.3334], ["Ca", "2d", "1/3", "2/3", 0.8405], ["Pb", "1b", 0, 0, 0.5], ["Br", "3e", 0.5, 0, 0], ["Br", "6i", 0.1704, 0.8296, 0.6731]], "relaxed_in": "r²SCAN+rVV10", "before_relaxation": {"source": "a calculated one from the Alexandria database", "space_group": "P-3m1", "cell": {"a": 8.212, "c": 10.089}, "sites": [["Rb", "1a", 0, 0, 0], ["Rb", "2d", "1/3", "2/3", 0.3318], ["Ca", "2d", "1/3", "2/3", 0.8405], ["Pb", "1b", 0, 0, 0.5], ["Br", "3e", 0.5, 0, 0], ["Br", "6i", 0.1702, 0.8298, 0.6724]]}}, "values": {"formation_energy_eV_per_atom": -1.904, "energy_above_hull_meV_per_atom": 63, "cohesive_energy_eV_per_atom": 3.46, "band_gap_eV": 4.41, "gap_is_direct": false, "least_direct_gap_eV": 4.53, "density_g_per_cm3": 3.74, "volume_Å3_per_atom": 37.35, "magnetic_order": "none", "formation_energy_with_spin_orbit_eV_per_atom": -1.882, "band_gap_with_spin_orbit_eV": 3.63, "least_direct_gap_with_spin_orbit_eV": 3.73, "dimensions_of_bonding": 3, "is_polar": false, "nearest_neighbours_Å": {"Ca–Br": 2.82, "Pb–Br": 2.94, "Rb–Br": 4.02}, "neighbours": {"Rb1": "12 Br (6 at 4.02 and 6 at 4.04 Å) [RbBr₁₂ cuboctahedron]", "Rb2": "12 Br (6 at 4.04, 3 at 4.05 and 3 at 4.07 Å) [RbBr₁₂ cuboctahedron]", "Ca": "6 Br at 2.82 Å [CaBr₆ octahedron]", "Pb": "6 Br at 2.94 Å [PbBr₆ octahedron]", "Br1": "2 Ca at 2.82 Å (180° apart) and 4 Rb (2 at 4.04 and 2 at 4.05 Å)", "Br2": "1 Ca at 2.82 Å, 1 Pb at 2.94 Å and 4 Rb (1 at 4.02, 2 at 4.04 and 1 at 4.07 Å)"}, "lowest_mixture_of_other_formulas": [{"formula": "RbCaBr3", "space_group": "Cmcm", "share_of_atoms": 0.611, "formation_energy_eV_per_atom": -2.219, "structure_is_by_analogy": true}, {"formula": "RbPb2Br5", "space_group": "I4/mcm", "share_of_atoms": 0.267, "formation_energy_eV_per_atom": -1.324, "structure_is_from": "the Materials Project"}, {"formula": "Rb4CaBr6", "space_group": "R-3c", "share_of_atoms": 0.122, "formation_energy_eV_per_atom": -2.101, "structure_is_from": "Alexandria"}], "energy_above_that_mixture_meV_per_atom": 63}, "notes_on_the_results": {"notes": ["Through its 6 Br, Ca shares corners with 3 Ca (Ca–Br–Ca 180°) and 3 Pb. Through its 6 Br, Pb shares corners with 6 Ca. That count leaves out Rb.", "No moments survive from a start with parallel spins.", "The band gap is indirect, from K to A. The least direct gap lies at A."], "on_the_method": {"known_error": "On compounds with a large volume per atom in our tests, it missed measured formation enthalpies by 0.06 eV per atom and volumes by 1.7% on average. Its competing phases and elements may have used any of our builds. Put on one zero, their energies agreed within 0.13 meV per atom in nine of ten, but about one magnetic run in fifty ended in another state."}}, "run_times": {"relaxation_and_ground_state": ["The learned potential PET-MAD, first guess at the structure, which DFT may not use (15 atoms): 11 s on 4 vCPUs (Intel Xeon).", "r²SCAN+rVV10 single point, 2 runs (15 atoms, 18 k-points): 15 s and 21 s (spin-polarised) on 4 vCPUs (Intel Xeon).", "r²SCAN+rVV10 relaxation, 2 runs (15 atoms): 5 s (100 k-points, 2 steps) and 14 s (18 k-points, 7 steps) on 16 vCPUs.", "r²SCAN+rVV10 single point with band energies, 2 runs (15 atoms, 18 k-points): 14 s (bands at 38 k-points) and 16 s (bands at 50 k-points) on 16 vCPUs (Intel Xeon).", "r²SCAN+rVV10+SOC single point with band energies, 2 runs (15 atoms, 18 k-points): 16 s (with a search for the band edges over many further k-points) and 17 s (bands at 9 k-points) on 16 vCPUs (Intel Xeon).", "Together these used 25 vCPU-minutes."]}}